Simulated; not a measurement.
{"material": "amorphous SiO₂/largely crystalline HfO₂ with an oxide layer of 50% Mg and 50% Nb, at 10.9×10¹⁴ cations/cm²", "family": "thinner and thicker dipole layers between amorphous silica and largely crystalline hafnia", "design": {"dopant": "Mg", "codopant": "Nb", "share": 50, "cations": 12}, "added_cations_1e14_per_cm2": {"Mg": 5.44, "Nb": 5.44}, "method": "Learned potentials made this structure. NEP89 quenched the two films, and PET-MAD relaxed them, and then, with every mass set to 25 u, melted the middle of the stack at 5000 K, held it at 3200 K for 4.5 ps, cooled it to 1400 K in 9 ps and then to 100 K, and relaxed it. r²SCAN at 500 eV (PAW, Γ point, dipole correction) then relaxed it for up to 12 steps, towards 0.12 eV/Å. Atoms tagged 0 stayed where the potentials put them, and those tagged 2 moved as one body. The undoped stacks' and crystalline oxides' values were calculated beforehand in the DFT code, with the same PAW files. A threshold shift is the vacuum step of a blank, which is the same stack with a layer of HfO₂, less this stack's. The blank's layer has as many cations as this one. What HSE06 adds to the blank is taken from a blank with eight. No cell was tested for whether bonds still join the silica to the hafnia.", "check_against_measurements": "At this dose the method failed its check. With La, Al and Y, mean shifts from the blank were 0.37 V off, where predicting no shift gives 0.29, though the three came out in the measured order. From the stack with no layer, which wasn't the check's zero, they were 0.20 V off. The measured values were interpolated or scaled from other doses, and the other elements and quantities are unchecked at this one. Measured with Mg alone, in other stacks: −0.2 V (Ritzenthaler et al., ICICDT 2015) and −0.5 V (Sato et al., VLSI Symposium 2008), both at unknown doses. No measured shift was compared for Nb.", "limits": "There is no silicon channel, gate metal or fixed charge, and the layer was put at the interface by hand. The potentials have no explicit long-range electrostatics. PET-MAD's energies favour large dipoles more than r²SCAN's do, so it probably exaggerates differences between layers. The slab's free faces can set its gap. The melt's height is fixed by an assumed volume for each oxide, which the added thickness mostly repeats.", "note": "This is one small glass. Its step scatters from glass to glass by 0.6 to 1.2 V, depending on the layer, so only the mean of many is a prediction. A state's shares are as the DFT code divides it among the atoms, and another division would give other shares.", "zero_of_the_shifts": "The blank only adds HfO₂ to HfO₂, which should shift nothing, yet its vacuum step lies 0.41 ± 0.05 V from that of the stack with no layer, for an unknown cause. So the zero of these shifts is unsure by about that much, and those from the blank were mostly more negative than the measured ones. This layer's mean shift is negative from the blank and positive from the stack with no layer, so the calculation doesn't show which way it moves a threshold.", "threshold_shift_of_all_cells_V": {"mean": -0.16, "standard_error": 0.075, "cells": 128, "mean_from_the_stack_with_no_layer": 0.25}, "r2SCAN": {"vacuum_step_hafnia_less_silica_eV": -2.161, "slab_gap_eV": 3.348, "highest_filled_state_shares": {"O": 0.96, "Si": 0.04, "Hf": 0.0, "Mg": 0.0, "Nb": 0.0}, "lowest_empty_state_shares": {"O": 0.33, "Si": 0.0, "Hf": 0.05, "Mg": 0.01, "Nb": 0.61}, "threshold_shift_V": -0.161, "largest_force_left_eV_per_angstrom": 0.125, "dopants": {"Mg": {"effective_coordination_number": 4.57, "oxygen_bond_angstrom": 2.043, "share_of_its_oxygens_on_Si": 0.32, "share_of_its_oxygens_on_Hf": 0.41}, "Nb": {"effective_coordination_number": 4.46, "oxygen_bond_angstrom": 1.91, "share_of_its_oxygens_on_Si": 0.12, "share_of_its_oxygens_on_Hf": 0.54}}, "Si_O_Si_bridges": 45, "oxygens_on_one_Si": 7, "O_O_bonds": 0}, "structure_from_the_learned_potentials": {"cell_angstrom": [10.5, 10.5, 30.0], "elements": "O O O O O Si Si O Si Si Si Si O O O O O O Si O O O Si O Si Si O Si Si O O O O O O Si O O O O Si O O O O Si Si Si O O O Si Si Si O O O O O O O Si O O O Si O O Si Si O O Hf Hf O Hf Hf O Hf O O O O O Hf O O O O Hf O O Hf Hf Hf Hf Hf O Hf O O Hf Hf O O O O O O O O Hf O O Hf O Hf O O O O O Hf O O Hf O O O O O Hf O O O O Hf O Hf O O O Hf O O O O O Mg Nb Nb Nb O Nb O O O Mg O Mg O O O O Mg O Mg O O O O O Mg O Nb Nb O", "tags": "111000101010110100111100010011000101110011101011010100111101110001110000212121122211121111122121111122212111222222222221211111122122211121121222111111111111111111111111111111111", "positions_angstrom": [[7.838, 0.451, 10.358], [1.423, 8.1, 10.011], [0.069, 8.131, 12.343], [3.056, 2.138, 5.321], [9.836, 2.84, 7.614], [6.588, 8.017, 8.571], [9.457, 6.94, 12.288], [6.633, 6.939, 7.367], [2.89, 8.244, 9.386], [5.746, 5.693, 6.879], [6.778, 3.694, 12.454], [9.728, 3.36, 6.06], [9.799, 9.404, 10.243], [3.643, 4.483, 11.98], [7.892, 8.933, 8.416], [2.614, 3.15, 10.182], [4.562, 0.267, 6.489], [6.863, 2.815, 7.554], [6.768, 6.676, 11.445], [10.467, 3.837, 10.378], [7.864, 2.554, 12.047], [6.518, 7.197, 9.954], [1.737, 2.535, 6.155], [1.404, 1.349, 7.231], [3.181, 6.99, 6.734], [0.272, 5.401, 10.152], [0.522, 5.616, 8.563], [4.098, 9.515, 7.355], [0.591, 8.999, 11.076], [4.314, 9.275, 13.131], [2.936, 9.624, 8.507], [5.341, 8.984, 8.244], [10.031, 4.957, 6.185], [1.084, 2.181, 12.133], [1.696, 6.51, 6.333], [1.113, 2.729, 10.598], [1.588, 10.129, 11.646], [3.009, 7.004, 12.776], [3.284, 7.019, 8.369], [5.412, 4.876, 8.24], [2.127, 0.966, 12.412], [0.586, 1.493, 9.7], [6.913, 5.074, 11.58], [1.871, 3.975, 6.924], [1.79, 5.15, 13.869], [6.883, 3.196, 5.959], [2.473, 5.488, 12.412], [4.041, 3.052, 11.142], [3.531, 8.483, 6.232], [7.148, 2.506, 16.499], [0.426, 2.668, 5.199], [4.124, 8.004, 12.186], [5.512, 3.273, 8.354], [0.095, 1.511, 8.187], [9.554, 6.264, 10.779], [7.931, 7.606, 12.149], [1.515, 5.693, 11.145], [9.479, 6.022, 13.554], [6.562, 4.777, 5.83], [6.558, 0.244, 12.741], [9.127, 0.394, 12.814], [8.71, 10.06, 9.275], [9.449, 0.382, 8.089], [4.343, 6.039, 6.154], [8.344, 2.953, 5.352], [7.805, 0.916, 11.939], [5.195, 2.962, 9.916], [3.934, 8.276, 10.62], [0.892, 5.282, 7.025], [4.426, 1.811, 6.112], [4.299, 2.592, 7.535], [5.72, 2.302, 5.264], [7.554, 1.811, 24.371], [9.207, 0.132, 19.387], [2.301, 0.668, 24.79], [0.562, 8.26, 20.624], [4.054, 1.818, 24.37], [4.007, 9.562, 19.077], [5.883, 0.042, 19.48], [2.298, 5.921, 24.798], [0.551, 3.071, 22.792], [9.301, 8.361, 24.74], [5.58, 6.955, 20.623], [9.37, 9.48, 21.15], [3.962, 3.124, 20.628], [5.806, 0.667, 24.794], [2.195, 9.326, 17.031], [2.312, 5.23, 17.087], [2.219, 6.993, 20.721], [7.782, 3.054, 20.627], [0.689, 7.172, 18.554], [0.549, 5.596, 22.983], [4.049, 7.071, 24.368], [0.549, 3.142, 20.688], [9.302, 9.729, 23.261], [4.311, 8.766, 17.16], [7.554, 7.744, 20.717], [5.913, 3.872, 21.023], [9.314, 5.699, 18.685], [8.32, 3.808, 18.787], [9.299, 5.919, 24.801], [0.551, 1.814, 24.371], [5.803, 9.732, 23.265], [9.57, 4.658, 16.741], [5.801, 5.923, 24.797], [4.662, 1.56, 19.692], [3.996, 4.548, 19.204], [2.286, 4.367, 21.139], [7.554, 0.346, 22.973], [5.801, 3.109, 24.745], [9.302, 3.106, 24.753], [2.3, 9.735, 23.262], [2.298, 8.362, 24.734], [0.55, 8.322, 22.781], [7.552, 7.068, 24.37], [0.55, 0.349, 22.975], [9.301, 4.478, 23.278], [7.561, 3.069, 22.792], [5.798, 8.364, 24.74], [2.335, 9.509, 21.17], [4.052, 8.323, 22.782], [9.276, 4.286, 21.209], [2.242, 5.63, 19.18], [7.448, 6.157, 19.335], [0.505, 4.553, 19.197], [3.934, 8.146, 20.641], [7.267, 8.073, 15.103], [7.556, 8.318, 22.784], [4.05, 5.595, 22.985], [6.185, 10.043, 17.526], [4.055, 0.349, 22.978], [5.801, 4.483, 23.276], [2.303, 3.109, 24.745], [4.583, 10.013, 15.673], [9.462, 6.975, 20.446], [7.417, 1.283, 19.67], [0.55, 7.07, 24.367], [5.904, 4.721, 17.114], [5.534, 5.894, 18.699], [9.3, 0.662, 24.791], [5.715, 9.47, 21.16], [7.553, 5.595, 22.984], [2.298, 4.482, 23.274], [4.053, 3.071, 22.788], [5.366, 2.911, 12.344], [9.614, 1.744, 20.655], [5.988, 7.537, 17.445], [3.777, 7.064, 18.657], [2.979, 9.505, 14.679], [0.523, 8.58, 17.112], [8.884, 2.903, 17.031], [7.575, 8.566, 16.808], [3.483, 7.597, 15.605], [5.67, 3.874, 15.441], [0.175, 9.681, 15.265], [5.025, 2.178, 15.064], [9.291, 9.519, 17.459], [2.405, 0.217, 19.597], [5.562, 7.24, 12.394], [4.771, 1.067, 13.294], [9.698, 2.136, 15.339], [6.92, 4.174, 14.037], [7.822, 10.462, 15.463], [2.126, 2.018, 20.176], [9.611, 6.114, 15.412], [0.811, 7.137, 15.86], [6.459, 8.866, 13.462], [8.796, 7.08, 17.118], [3.562, 1.499, 11.755], [4.207, 4.956, 15.022], [0.626, 9.749, 19.181], [7.622, 9.12, 19.314], [6.057, 0.825, 16.045], [9.747, 1.614, 18.008], [9.447, 0.421, 14.7], [2.571, 5.967, 15.456], [2.471, 0.684, 13.925]]}, "structure_after_r2SCAN": {"cell_angstrom": [10.5, 10.5, 30.0], "elements": "O O O O O Si Si O Si Si Si Si O O O O O O Si O O O Si O Si Si O Si Si O O O O O O Si O O O O Si O O O O Si Si Si O O O Si Si Si O O O O O O O Si O O O Si O O Si Si O O Hf Hf O Hf Hf O Hf O O O O O Hf O O O O Hf O O Hf Hf Hf Hf Hf O Hf O O Hf Hf O O O O O O O O Hf O O Hf O Hf O O O O O Hf O O Hf O O O O O Hf O O O O Hf O Hf O O O Hf O O O O O Mg Nb Nb Nb O Nb O O O Mg O Mg O O O O Mg O Mg O O O O O Mg O Nb Nb O", "tags": "111000101010110100111100010011000101110011101011010100111101110001110000212121122211121111122121111122212111222222222221211111122122211121121222111111111111111111111111111111111", "positions_angstrom": [[7.826, 0.284, 10.39], [1.501, 8.107, 10.089], [0.092, 8.181, 12.354], [3.056, 2.138, 5.321], [9.836, 2.84, 7.614], [6.588, 8.017, 8.571], [9.562, 6.912, 12.237], [6.633, 6.939, 7.367], [2.927, 8.239, 9.386], [5.746, 5.693, 6.879], [6.968, 3.619, 12.294], [9.728, 3.36, 6.06], [9.917, 9.425, 10.184], [3.772, 4.424, 11.881], [7.892, 8.933, 8.416], [2.73, 3.089, 10.114], [4.562, 0.267, 6.489], [6.863, 2.815, 7.554], [6.849, 6.648, 11.43], [10.588, 3.809, 10.405], [7.999, 2.457, 11.828], [6.56, 7.208, 9.959], [1.737, 2.535, 6.155], [1.404, 1.349, 7.231], [3.181, 6.99, 6.734], [0.359, 5.372, 10.147], [0.522, 5.616, 8.563], [4.098, 9.515, 7.355], [0.657, 9.041, 11.102], [4.289, 9.228, 13.01], [2.936, 9.624, 8.507], [5.341, 8.984, 8.244], [10.031, 4.957, 6.185], [1.327, 2.173, 12.114], [1.696, 6.51, 6.333], [1.237, 2.691, 10.566], [1.669, 10.129, 11.771], [3.149, 6.861, 12.801], [3.284, 7.019, 8.369], [5.412, 4.876, 8.24], [2.398, 0.972, 12.361], [0.623, 1.479, 9.695], [6.992, 5.032, 11.471], [1.871, 3.975, 6.924], [2.034, 4.97, 13.868], [6.883, 3.196, 5.959], [2.583, 5.376, 12.368], [4.168, 3.003, 11.081], [3.531, 8.483, 6.232], [7.888, 2.324, 16.151], [0.426, 2.668, 5.199], [4.189, 7.91, 12.141], [5.512, 3.273, 8.354], [0.095, 1.511, 8.187], [9.667, 6.28, 10.721], [8.034, 7.502, 12.138], [1.616, 5.663, 11.133], [9.749, 5.913, 13.42], [6.562, 4.777, 5.83], [6.792, 0.244, 12.926], [9.394, 0.361, 12.634], [8.747, 10.017, 9.266], [9.449, 0.382, 8.089], [4.343, 6.039, 6.154], [8.344, 2.953, 5.352], [7.964, 0.821, 11.933], [5.329, 2.93, 9.908], [4.007, 8.173, 10.58], [0.892, 5.282, 7.025], [4.426, 1.811, 6.112], [4.299, 2.592, 7.535], [5.72, 2.302, 5.264], [8.356, 1.583, 24.068], [9.986, -0.064, 19.088], [3.103, 0.439, 24.488], [1.347, 8.053, 20.325], [4.855, 1.59, 24.068], [4.793, 9.355, 18.78], [6.657, -0.167, 19.147], [3.1, 5.693, 24.496], [1.353, 2.843, 22.489], [10.103, 8.133, 24.437], [6.372, 6.762, 20.382], [10.13, 9.259, 20.84], [4.752, 2.908, 20.329], [6.608, 0.439, 24.491], [2.99, 9.219, 16.752], [2.999, 5.054, 16.886], [2.992, 6.798, 20.487], [8.569, 2.843, 20.312], [1.478, 7.011, 18.293], [1.351, 5.368, 22.681], [4.851, 6.843, 24.066], [1.343, 2.933, 20.389], [10.104, 9.501, 22.959], [5.079, 8.563, 16.848], [8.35, 7.564, 20.409], [6.707, 3.683, 20.717], [10.075, 5.479, 18.38], [9.079, 3.594, 18.473], [10.101, 5.691, 24.498], [1.352, 1.586, 24.069], [6.604, 9.504, 22.963], [10.387, 4.419, 16.467], [6.603, 5.695, 24.495], [5.463, 1.361, 19.398], [4.757, 4.338, 18.93], [3.068, 4.152, 20.852], [8.356, 0.118, 22.67], [6.602, 2.881, 24.443], [10.104, 2.878, 24.451], [3.102, 9.507, 22.959], [3.1, 8.134, 24.431], [1.352, 8.094, 22.478], [8.354, 6.84, 24.068], [1.352, 0.121, 22.673], [10.103, 4.25, 22.976], [8.362, 2.841, 22.49], [6.599, 8.135, 24.437], [3.135, 9.321, 20.867], [4.854, 8.095, 22.479], [10.064, 4.061, 20.908], [3.015, 5.428, 18.95], [8.24, 5.943, 19.078], [1.267, 4.365, 18.93], [4.715, 7.95, 20.347], [7.606, 8.009, 14.968], [8.358, 8.09, 22.481], [4.852, 5.367, 22.682], [6.884, 9.871, 17.18], [4.856, 0.121, 22.675], [6.603, 4.255, 22.973], [3.105, 2.88, 24.443], [5.281, 9.781, 15.262], [10.251, 6.776, 20.144], [8.2, 1.063, 19.384], [1.351, 6.842, 24.065], [6.633, 4.561, 16.893], [6.299, 5.701, 18.508], [10.102, 0.434, 24.489], [6.535, 9.272, 20.847], [8.355, 5.367, 22.682], [3.1, 4.254, 22.972], [4.855, 2.843, 22.486], [5.517, 2.896, 12.346], [10.414, 1.533, 20.336], [6.732, 7.373, 17.346], [4.529, 6.86, 18.439], [3.227, 9.638, 14.687], [1.296, 8.421, 16.876], [9.626, 2.692, 16.701], [8.306, 8.336, 16.573], [4.299, 7.282, 15.465], [6.252, 3.673, 15.3], [1.035, 9.558, 14.977], [5.528, 1.99, 15.115], [10.108, 9.279, 17.197], [3.201, 0.019, 19.275], [5.651, 7.204, 12.401], [4.968, 1.138, 13.312], [10.409, 1.925, 14.998], [7.379, 4.026, 13.842], [8.691, 10.219, 15.321], [2.924, 1.823, 19.855], [10.54, 5.795, 15.085], [1.56, 7.013, 15.623], [6.291, 8.871, 13.666], [9.522, 6.839, 16.783], [3.791, 1.415, 11.601], [4.748, 4.664, 14.759], [1.424, 9.565, 18.895], [8.396, 8.915, 18.955], [6.84, 0.612, 15.632], [10.474, 1.392, 17.674], [10.17, 0.217, 14.383], [3.251, 5.757, 15.254], [2.9, 0.861, 13.87]]}, "run_times": ["melt and quench of 2 cells with the learned potential PET-MAD, 64 runs (177 atoms): 2,523 to 6,088 s each on 4 vCPUs (AMD EPYC, Intel Xeon).", "r²SCAN relaxation, 128 runs (177 atoms): 108 to 919 s each on 16 vCPUs (AMD EPYC, Intel Xeon).", "HSE06 single point, 4 runs (177 atoms): 481 to 632 s each on 16 vCPUs (AMD EPYC)."]}